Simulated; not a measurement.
{"formula": "Ti2Mo", "space_group": "Pnma", "property": "Bader charges", "method": {"name": "r²SCAN, with Bader's analysis of the density", "program": "our DFT code", "known_error": "In our tests on over 100 crystals, our DFT code's and VASP's mean charges of an element differed by 0.01 e in the median, and by about 0.3 e at most, in perchlorates, where our DFT code's match a calculation with all the electrons."}, "notes": ["A Bader charge is not an oxidation state: in a salt it's usually smaller, and in an alloy it also counts how the atoms share the space.", "Our own script averages the atoms' charges, and gives any maximum of the density on a bond between two like atoms of a non-metal or metalloid to those atoms.", "Electrons between the atoms, as in an electride, count as an atom's unless the density has a maximum there."], "structure": {"cell": {"a": 5.46, "b": 4.473, "c": 8.047}, "sites": [["Ti", "4c", 0.0439, 0.25, 0.2226], ["Ti", "4c", 0.1715, 0.25, 0.5609], ["Mo", "4c", 0.1737, 0.25, 0.8978]], "relaxed_in": "r²SCAN", "starting_structure": "a calculated one from the Alexandria database"}, "values": {"mean_charges_e": {"Ti": 0.94, "Mo": -1.89}, "mean_basin_volumes_Å3": {"Ti": 11.9, "Mo": 25.3}}, "ground_state": {"method": "r²SCAN", "program": "our DFT code", "energy_above_hull_meV_per_atom": 40, "magnetic_order": "none"}, "notes_on_the_results": {"notes": ["The remaining notes are on the crystal's structure and ground state.", "The crystal lies 40 meV per atom above another structure of this formula, one built by analogy with a form of TiTaMo, in space group C2/m."]}, "run_times": {"this_property": ["Our DFT code, r²SCAN single point with Bader charges (12 atoms, 450 k-points): 90 s on 4 vCPUs (Intel Xeon)."]}}